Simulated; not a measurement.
{"formula": "Rh2AuIn", "space_group": "P4/mmm", "property": "band gap", "method": {"name": "HSE06, without phonons or spin–orbit coupling", "program": "dft", "known_error": "In our tests HSE06 closed several narrow gaps, of up to 0.3 eV, and an optical one of 0.75 eV. A zero can also be false where the real crystal has a lower symmetry."}, "notes": ["The remaining notes are on the crystal's structure and ground state.", "The magnetic orders were compared without spin–orbit coupling, which is strong on Rh, and can change which is lowest."], "caution": "The crystal's structure or ground state is in some doubt; see the notes after the results.", "values": {"band_gap_eV": 0.0}, "structure": {"cell": {"a": 4.419, "c": 3.283}, "sites": [["Rh", "2e", 0, 0.5, 0.5], ["Au", "1a", 0, 0, 0], ["In", "1c", 0.5, 0.5, 0]], "relaxed_in": "r²SCAN", "starting_structure": "a calculated one from the Alexandria database"}, "ground_state": {"method": "r²SCAN", "program": "dft", "energy_above_hull_meV_per_atom": 82, "band_gap_eV": 0.0, "band_gap_with_spin_orbit_eV": 0.0, "magnetic_order": "ferromagnetic"}, "notes_on_the_results": {"notes": ["Neither spin has a gap at the Fermi level in HSE06.", "The remaining notes are on the crystal's structure and ground state.", "DFT often gives a metal weak moments that the real one lacks, so this one's may not be real."]}, "run_times": {"this_property": ["HSE06 single point with band energies (4 atoms, 250 k-points, bands at 8 k-points, spin-polarised): 23 s on 16 vCPUs (AMD EPYC).", "HSE06 single point (4 atoms, 250 k-points, spin-polarised): 17 s on 16 vCPUs (AMD EPYC).", "Together these used 11 vCPU-minutes."]}}